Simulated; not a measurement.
{"formula": "Li6CaAmO6", "space_group": "P-31c", "property": "refractive index and optical absorption", "method": {"name": "r²SCAN by independent particles, moved to HSE06's gap, without excitons, local fields, phonons or spin–orbit coupling", "program": "dft", "known_error": "We have no test on magnets, and in our tests on 54 other crystals with direct gaps over 1.2 eV, it missed the refractive index measured below the gap by 3% on average."}, "notes": ["Spin–orbit coupling, which is left out, splits a partly filled f shell, and may change the gap and this spectrum markedly.", "The onsets share the error of HSE06's gap. We have no test on such magnets, and in our tests on four magnetic dioxides of actinides HSE06 missed the measured gap by 0.3 eV on average.", "Coordinates of k are in the reciprocal axes of the conventional cell.", "The remaining notes are on the crystal's structure and ground state.", "Nearly all the compounds of Am from which the hull is built are copies of like elements' compounds, so a missing competing phase is likelier than usual.", "A partly filled 5f shell has several states in r²SCAN, and a calculation can end in one that is up to 0.1 eV per atom above the lowest, with another gap and another ranking of the magnetic orders. In our tests against measurement, r²SCAN bound trivalent americium too weakly, by about 0.8 eV for each Am atom, and tetravalent by 0.4. So it can make americium divalent where it really isn't.", "r²SCAN puts the filled 5f levels of americium too high and the empty ones too low, so the real gap may be much wider than r²SCAN's, as it was by 1.5 to 2 eV in our tests of three dioxides.", "With spin–orbit coupling a gap in r²SCAN is usually too narrow, so it needn't be nearer the real one than the gap without.", "r²SCAN can choose the wrong magnetic order, or give one to a crystal that really has none."], "caution": "Some of these results are doubtful; see the notes after them.", "values": {"refractive_index_at_long_wavelengths": 1.82, "electronic_permittivity": 3.3, "refractive_index_at_589_nm": 1.87, "refractive_index_at_589_nm_by_polarisation": {"across c": 1.84, "along c": 1.91}, "birefringence_at_long_wavelengths": 0.052, "birefringence_at_589_nm": 0.073, "abbe_number": null, "onset_of_direct_absorption_at_1_per_μm_eV": 2.59, "onset_above_band_gap_eV": 0.17, "onset_of_direct_absorption_at_10_per_μm_eV": 4.67, "direct_absorption_at_589_nm_per_μm": 0, "efficiency_of_an_ideal_solar_cell_0.5_μm_thick_by_direct_absorption_percent": 8.0}, "structure": {"cell": {"a": 5.73, "c": 10.74}, "sites": [["Li", "12i", 0.0587, 0.3689, 0.564], ["Ca", "2a", 0, 0, 0.25], ["Am", "2c", "1/3", "2/3", 0.25], ["O", "12i", 0.0457, 0.3499, 0.3827]], "relaxed_in": "r²SCAN", "starting_structure": "a guess, made by putting other elements into another crystal's structure, with its cell estimated from like compounds, by learned potentials and a fit to DFT's volumes"}, "ground_state": {"method": "r²SCAN", "program": "dft", "energy_above_hull_meV_per_atom": 39, "magnetic_order": "ferromagnetic", "kind_of_order_is_decided_in_this_method": false}, "notes_on_the_results": {"notes": ["Every transition is moved up by 1.73 eV, which makes the least direct gap 2.59 eV, as in HSE06. The band gap in HSE06 is 2.42 eV, and without phonons nothing is absorbed between the two.", "The transition across r²SCAN's least direct gap, at a point near k = (0.2, 0.2, 0.07), is forbidden or nearly so: its Kane energy 2|p|²/m is under 0.01 eV. No transition at that point up to 3.0 eV higher has a mean Kane energy of 1 eV.", "Some polarisation reaches 1 per μm at 2.59 eV, and at 2.69 eV all of them do, a spread of 0.10 eV. By axis, it is first reached at 2.69 eV across c and 2.59 eV along c.", "Up to 10 eV, the mean ε₂, smoothed by 0.1 eV, has 5 peaks, of which the lowest in energy and the most prominent are 0.33 at 2.8 eV, 1.3 at 4.8 eV, 2.4 at 6.7 eV and 2.2 at 7.7 eV.", "The mean index rises by 0.0885 from 656 to 486 nm, for an Abbe number of 9.8, which doesn't count, since the crystal absorbs at or near those wavelengths.", "Sunlight (AM1.5G) offers 7.2 mA/cm² above the band gap of 2.42 eV, of which a film 500 nm thick on a mirror, with no reflection at its front, absorbs 4.1 by direct transitions. With only the radiative loss of a perfect absorber with that gap, a film's efficiency would be 8.0%. That is as uncertain as the absorption near the edge.", "The shift exceeds the gap that it corrects, so the strength of the absorption near the edge is uncertain. Where that absorption is strong, the index is uncertain too, even at long wavelengths. In a magnet one shift for all transitions is crude, and those within an ion's own shell, which colour many such crystals, are missing. With Am, spin–orbit coupling could lower the edge by anything from almost nothing to about 1.2 eV, and no value from this spectrum is corrected for that. If p, d or f levels of Am form a band edge, spin–orbit coupling mixes them, which can brighten a weak or forbidden transition, though not one that parity forbids, and can shrink the spread between polarisations. r²SCAN misplaces the f levels of Am, so the transitions from or to them are unreliable.", "The remaining notes are on the crystal's structure and ground state.", "The ground state's moments on americium are the spins alone, without the orbital moments that spin–orbit coupling brings. The real moments on americium, and their order, may be quite different, or they may vanish.", "The magnetic order is undecided, since the lowest states are too close to rank with confidence.", "The gap depends on the order: in r²SCAN and on the same k-points, another state, with opposed spins and no net moment, has a gap that is 0.17 eV wider."]}, "run_times": {"this_property": ["HSE06 single point with band energies, 2 runs (28 atoms, 32 k-points, bands at 3 k-points, spin-polarised): 2.3 to 4.2 min each on 16 vCPUs.", "PBEsol+U single point, 2 runs (28 atoms, 12 k-points, spin-polarised): 17 to 20 s each on 4 vCPUs (Intel Xeon).", "PBEsol+U search for the lowest filling of the orbitals (28 atoms, 12 k-points, spin-polarised, light settings): 5.0 min on 4 vCPUs (Intel Xeon).", "r²SCAN single point with independent-particle optics, 2 runs (28 atoms, 196 k-points, spin-polarised): 31 s (1 k-point for the optics, 69 empty bands) and 14 min (106 empty bands, k·p interpolation between the k-points) on 16 vCPUs (Intel Xeon).", "Together these used 6.0 vCPU-hours."]}}